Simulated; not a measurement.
{"title": "On bare amorphous Al₂O₃, one Al atom takes 3 Cl and then 1 NH₃", "sort": "ligand addition", "process": "A model of a step in thermal atomic layer etching. Materials and reagents are varied systematically, so this pair needn't be a known or workable etch.", "surface": "bare amorphous Al₂O₃. The reacting atom is one of the top Al atoms, chosen for its low coordination. It starts with 3 O as neighbours.", "notation": "Each energy is that of its equation's right side less the left, so it's negative where energy is released. What isn't in square brackets is a gas.", "series": [{"series": "On oxides, a metal atom takes 3 Cl and then 1 NH₃", "what_changes": "the surface", "here": "bare amorphous Al₂O₃"}, {"series": "On bare amorphous Al₂O₃, one Al atom takes 3 Cl and then 1 of a neutral base", "what_changes": "the ligand", "here": "NH₃"}, {"series": "On bare amorphous Al₂O₃, one Al atom takes 3 Cl and then one NH₃ after another", "what_changes": "their number", "here": 1}], "method": {"slab": "The slab was cut from a glass that the learned potential PET-MAD-S 1.6 quenched from the melt, and that r²SCAN+rVV10 relaxed to zero stress. Its lower part is held, and carries three split water molecules. That potential placed the water, and annealed the slab, and r²SCAN+rVV10 then chose among several forms. For this record DFT relaxed all but the 52 held atoms of the slab's 99 (Al₃₆H₆O₅₇), in a periodic cell of 10.36 by 10.70 Å at 90° (1.11 nm²) that is 30 Å high.", "dft": "Plane-wave PAW DFT in our DFT code, with a cutoff of 570 eV (around which the plane waves fade out), the Γ point alone, Gaussian smearing of 0.02 eV and a dipole correction. Each gas is one molecule in a box, at the same cutoff. Structures were converged on r²SCAN+rVV10's own forces, to 0.03 eV/Å unless a doubt says otherwise, by our optimiser, in which a learned potential only chooses the next point. Each energy is then a single point with a search for lower electronic states, magnetic ones included. The values in HSE06-D3(BJ), rev-vdW-DF2, RPBE and ωB97M-V are such single points on r²SCAN+rVV10's structures, and not those methods' own minima or saddles. RPBE has no dispersion term, so can put a state that dispersion binds, as it does a large adsorbed molecule, far too high.", "search": "Each changed surface was searched with the potential PET-MAD-S 1.6, learned from r²SCAN without spin, with D3(BJ) added, in 624 to 864 relaxations from random starts, short hot dynamics, ligands placed anew, hops of anions and hops of protons. Only forms in which every ligand is whole and bonded to the reacting atom, and no other metal atom has moved by over 1.6 Å, were counted. Those counts include a deeper search, from new starts and with more moves of anions, for the surface with 3 Cl on its Al atom and 3 H on its O atoms, the surface with 3 Cl and 1 NH₃ on its Al atom and 3 H on its O atoms and the surface without its Al atom and with 3 H in its place. Some of its starts had the Cl and OH where other ligands' searches had put them. The vacancy was also searched without the limit on moves, which gained 0.1 eV at most. More starts were then made from these states' forms and their relatives' (with other ligands, or more or fewer, on this slab or a like one), and most were first relaxed and ranked with a second learned potential. Such a start led DFT to the given form of [the surface with 3 Cl and 1 NH₃ on its Al atom and 3 H on its O atoms]. This record's counts and times leave out that ranking, and the starts that weren't kept. Molecules' shapes and spins were searched with the learned potential OrbMol-v2. DFT relaxed the lowest one or few of each, and its own lowest is given. A lower form may exist."}, "known_errors": ["This sort of step hasn't been checked against measurements on surfaces.", "A search with twice the effort and another seed led DFT to a form of one of the changed surfaces over 0.1 eV lower in 11 of 46 repeated cases (by up to 1.33 eV). Those repeats were made without any deeper search. On halides, slabs with 1.5 to 2.1 times the atoms changed 12 cases' energies by 0.076 eV on average (2.1% of their mean size), and by at most 0.22. VASP, on the same structures and where it found the same total moments, changed 26 cases' energies by 0.035 eV on average (1.3% of their mean size), and by at most 0.18. A finer k-mesh changed 24 cases' energies by 0.007 eV on average (0.2% of their mean size), and by at most 0.08.", "With two or more ligands on the atom, one search alone can miss a far lower form. ", "Molecules and crystals passed our check of the changes between like cases, against measured or tabulated enthalpies, which include the vibrations that these energies lack. r²SCAN+rVV10's mean errors, with their shares of the enthalpies' mean size, were 0.17 eV (5%) for 19 sublimations of halides, 0.10 eV (9%) for 13 gaseous dimers and adducts, 0.31 eV (33%) for 9 gas reactions that each exchange two to four F for Cl (half of it from InF₃ alone) and 0.33 eV (35%) for 4 reactions that form gaseous acetylacetonates. In the first two groups its values mostly lie above the enthalpies. On r²SCAN+rVV10's structures the four shares were 4, 8, 50 and 52% in HSE06-D3(BJ); 11, 10, 39 and 46% in rev-vdW-DF2; 43, 42, 41 and 53% in RPBE; 4, 5, 35 and 24% in ωB97M-V.", "Energies are electronic ones, extrapolated to no smearing, with no zero-point, thermal or entropy terms and no spin–orbit coupling. They hold for this slab and coverage, and the slab's size wasn't varied for this case.", "These are differences between minima. No barrier was calculated, nor any decomposition of the ligands, and each gas is the one written molecule, though some would condense or form larger ones."], "doubts": ["This is one patch of 1.1 nm² of one glass, whose sites differ from each other and from other patches'."], "values": [{"quantity": "energy to take up the last ligand", "definition": "[the surface with 3 Cl on its Al atom and 3 H on its O atoms] + NH₃ → [the surface with 3 Cl and 1 NH₃ on its Al atom and 3 H on its O atoms]", "eV": {"r²SCAN+rVV10": -1.11, "HSE06-D3(BJ)": -1.05, "rev-vdW-DF2": -1.01, "ωB97M-V": -1.1}}, {"quantity": "energy for the atom to leave with its ligands", "definition": "[the surface with 3 Cl and 1 NH₃ on its Al atom and 3 H on its O atoms] → [the surface without its Al atom and with 3 H in its place] + AlCl₃(NH₃)", "eV": {"r²SCAN+rVV10": 2.66, "HSE06-D3(BJ)": 2.72, "rev-vdW-DF2": 2.39, "ωB97M-V": 2.79}}, {"quantity": "energy of the whole removal from this site", "definition": "[the starting surface] + 3 HCl + NH₃ → [the surface without its Al atom and with 3 H in its place] + AlCl₃(NH₃)", "eV": {"r²SCAN+rVV10": -3.83, "HSE06-D3(BJ)": -3.71, "rev-vdW-DF2": -3.47, "RPBE": -3.15, "ωB97M-V": -3.63}, "agreement": "The 4 methods with dispersion agree on the sign, and span 0.36 eV, or 9% of r²SCAN+rVV10's value. RPBE, without dispersion, has the same sign as r²SCAN+rVV10."}], "notes": ["In the search for the surface with 3 Cl on its Al atom and 3 H on its O atoms, the learned potential met a form 0.72 eV below its own lowest, in which a ligand was no longer bonded to the reacting atom, and which DFT didn't calculate. That form was passed over, so the state may be metastable.", "With 3 Cl, 1 proton lies under the surface, and no way there was calculated. So that state's energy isn't that of binding on top.", "With 3 Cl, 1 of the surface's own O has changed site. That state's energy includes this, on which the methods can differ much.", "With 3 Cl, the Al atom has moved 2.4 Å from its site.", "In the search for the surface with 3 Cl and 1 NH₃ on its Al atom and 3 H on its O atoms, the learned potential met a form 0.34 eV below the given one, in which a ligand was no longer bonded to the reacting atom, and which DFT didn't calculate. That form was passed over, so the state may be metastable.", "With 3 Cl and 1 NH₃, 1 proton lies under the surface, and no way there was calculated. So that state's energy isn't that of binding on top.", "With 3 Cl and 1 NH₃, 1 of the surface's own O has changed site. That state's energy includes this, on which the methods can differ much.", "With 3 Cl and 1 NH₃, the Al atom has moved 2.4 Å from its site, and is already partly removed.", "Around the vacancy, 1 of the surface's own O has changed site. That state's energy includes this, on which the methods can differ much."], "states": {"about": "All of these are r²SCAN+rVV10's, unless a key names another method. An atom's number is its place in the cell, and a bonded neighbour is any atom within about 1.3 times the sum of the covalent radii. A slab's gap and edges are those of the whole thin slab at its k-points, surface states and underside included, so they aren't the material's own. Where a molecule has no bound empty level, its LUMO is a state of its box. The dipole is the whole cell's, and is positive where its positive end is on top. Numbers differ from state to state. Positions are those of the reacting atom, its ligands and their bonded neighbours, or of the atoms around a vacancy, with the vacuum along +z.", "each": [{"state": "the starting surface", "formula": "Al₃₆H₆O₅₇", "bonded_neighbours_Å": {"Al88": "O71 1.67, O82 1.67, O61 1.76"}, "bonds_that_tie_it_to_the_surface_Å": {"Al88": [1.67, 1.67, 1.76]}, "bader_charges_e": {"Al88": 2.54}, "gap_eV": {"r²SCAN+rVV10": 4.33, "HSE06-D3(BJ)": 5.39}, "band_edges_from_the_vacuum_eV": {"r²SCAN+rVV10": {"highest_filled": -7.2, "lowest_empty": -2.87}, "HSE06-D3(BJ)": {"highest_filled": -8.03, "lowest_empty": -2.64}}, "dipole_e_Å": -0.65, "positions_Å": "O61 0.70 5.59 14.79; O71 -1.60 6.80 16.09; O82 1.18 8.15 15.52; Al88 -0.02 6.99 15.59"}, {"state": "the surface with 3 Cl on its Al atom and 3 H on its O atoms", "formula": "Al₃₆H₉O₅₇Cl₃", "other_starts_relaxed_by_dft_lie_higher_by_eV": [0.13, 0.3, 0.41, 0.65, 0.65], "bonded_neighbours_Å": {"Al88": "O82 1.77, O81 1.87, Cl102 2.19, Cl104 2.30, Cl100 2.40", "H101": "O69 0.97", "H103": "O76 0.97", "H105": "O61 0.96"}, "bonds_that_tie_it_to_the_surface_Å": {"Al88": [1.77, 1.87]}, "ligands'_bonds_to_metal_atoms_Å": ["Cl: Cl100–Al75 2.25, Cl100–Al88 2.40", "Cl: Cl102–Al88 2.19", "Cl: Cl104–Al88 2.30, Cl104–Al89 2.37"], "rise_from_its_starting_place_Å": 0.82, "bader_charges_e": {"Al88": 2.53, "Cl100": -0.84, "Cl102": -0.82, "Cl104": -0.84, "sum over the ligands": -2.51}, "gap_eV": {"r²SCAN+rVV10": 4.47, "HSE06-D3(BJ)": 5.56}, "dipole_e_Å": -0.55}, {"state": "the surface with 3 Cl and 1 NH₃ on its Al atom and 3 H on its O atoms", "formula": "Al₃₆NH₁₂O₅₇Cl₃", "other_starts_relaxed_by_dft_lie_higher_by_eV": [0.16, 0.54, 0.56, 0.87, 0.92, 1.12], "bonded_neighbours_Å": {"Al88": "O61 1.83, O90 1.85, N106 2.05, Cl105 2.25, Cl104 2.42, Cl103 2.49", "H100": "O69 0.97", "H101": "O67 0.98", "H102": "O82 0.96"}, "bonds_that_tie_it_to_the_surface_Å": {"Al88": [1.83, 1.85]}, "ligands'_bonds_to_metal_atoms_Å": ["Cl: Cl103–Al75 2.31, Cl103–Al88 2.49", "Cl: Cl104–Al88 2.42, Cl104–Al89 2.39", "Cl: Cl105–Al88 2.25", "NH₃: N106–Al88 2.05"], "rise_from_its_starting_place_Å": 1.09, "bader_charges_e": {"Al88": 2.55, "Cl103": -0.85, "Cl104": -0.84, "Cl105": -0.84, "N106": -1.22, "sum over the ligands": -2.51}, "gap_eV": {"r²SCAN+rVV10": 4.57, "HSE06-D3(BJ)": 5.63}, "band_edges_from_the_vacuum_eV": {"r²SCAN+rVV10": {"highest_filled": -6.27, "lowest_empty": -1.7}, "HSE06-D3(BJ)": {"highest_filled": -7.11, "lowest_empty": -1.48}}, "dipole_e_Å": 0.05, "positions_Å": "O61 0.54 5.15 15.05; O67 -3.06 3.24 12.93; O69 2.85 3.96 15.01; Al75 -1.44 2.42 15.44; O82 1.52 7.44 15.12; Al88 -0.23 4.89 16.69; Al89 -2.70 5.56 15.08; O90 -1.74 4.22 15.85; H100 2.54 3.70 15.89; H101 -3.15 4.11 12.49; H102 0.61 7.61 15.34; Cl103 0.07 2.47 17.18; Cl104 -1.43 6.99 16.51; Cl105 1.71 5.42 17.69; N106 -1.09 4.85 18.55; H107 -0.56 4.24 19.16; H108 -2.04 4.50 18.51; H109 -1.11 5.78 18.96"}, {"state": "NH₃", "formula": "NH₃", "bader_charges_e": {"N1": -1.05}}, {"state": "the surface without its Al atom and with 3 H in its place", "formula": "Al₃₅H₉O₅₇", "other_starts_relaxed_by_dft_lie_higher_by_eV": [0.63, 0.64, 0.72, 0.78, 0.79], "bonded_neighbours_Å": {"H99": "O71 0.96", "H100": "O82 1.01", "H101": "O61 0.96", "O61": "H101 0.96, Al73 1.76", "O82": "H100 1.01, Al80 1.75, Al54 1.78", "Al54": "O79 1.78, O82 1.78, O56 1.88, O42 1.93, O89 1.96", "Al80": "O69 1.67, O82 1.75, O46 1.79, O76 1.82", "Al73": "O85 1.70, O61 1.76, O57 1.81, O76 1.83", "Al88": "O89 1.73, O56 1.75, O81 1.78, O78 1.82", "Al75": "O89 1.80, O71 1.81, O77 1.82, O79 1.85, O67 1.91", "Al63": "O48 1.81, O79 1.82, O66 1.86, O52 1.86, O77 1.94"}, "gap_eV": {"r²SCAN+rVV10": 4.41, "HSE06-D3(BJ)": 5.43}, "dipole_e_Å": -0.17, "positions_Å": "Al54 9.90 4.70 13.91; O61 11.55 8.04 15.50; Al63 10.73 1.31 13.69; O71 7.02 2.21 15.61; Al73 13.11 8.31 14.74; Al75 8.63 2.67 14.93; Al80 12.75 5.33 14.39; O82 11.09 5.69 14.79; Al88 7.49 5.47 14.79; H99 6.67 2.26 16.50; H100 10.97 6.64 15.09; H101 11.05 8.84 15.70"}, {"state": "AlCl₃(NH₃)", "formula": "AlNH₃Cl₃", "bonded_neighbours_Å": {"Al1": "N5 1.99, Cl2 2.11, Cl4 2.11, Cl3 2.11"}, "bader_charges_e": {"Al1": 2.48, "Cl2": -0.84, "Cl3": -0.84, "Cl4": -0.84, "N5": -1.25}, "homo_lumo_gap_eV": {"r²SCAN+rVV10": 6.36, "HSE06-D3(BJ)": 6.68}, "positions_Å": "Al1 8.80 8.39 8.03; Cl2 8.71 9.67 9.71; Cl3 9.18 6.35 8.43; Cl4 9.70 9.18 6.30; N5 6.89 8.33 7.49; H6 6.55 9.25 7.23; H7 6.30 7.99 8.25; H8 6.75 7.71 6.69"}, {"state": "HCl", "formula": "HCl", "bonded_neighbours_Å": {"H1": "Cl2 1.28"}, "bader_charges_e": {"H1": 0.29, "Cl2": -0.29}}]}, "run_times": ["r²SCAN+rVV10 relaxation in our DFT code, with the learned potential PET-MAD choosing the steps, 26 runs (99 to 109 atoms): 27 to 144 s each on 16 vCPUs (AMD EPYC, AMD EPYC 9755, Intel Xeon, Intel Xeon 6975P-C).", "r²SCAN+rVV10 single point in our DFT code, with a search for lower electronic states, 26 runs (99 to 109 atoms): 37 to 323 s each on 16 vCPUs (AMD EPYC, AMD EPYC 9755, Intel Xeon).", "search for low forms with the learned potential PET-MAD and D3(BJ), 21 runs (101 to 129 atoms): 808 to 4,331 s each on 16 vCPUs (AMD EPYC, Intel Xeon).", "search for low forms with the learned potential PET-MAD and D3(BJ), 2 runs (99 atoms): 2,168 to 2,262 s each on 32 vCPUs (AMD EPYC).", "rev-vdW-DF2 single point in our DFT code, with a search for lower electronic states, 5 runs (99 to 109 atoms): 28 to 135 s each on 16 vCPUs (AMD EPYC, AMD EPYC 9755, Intel Xeon).", "RPBE single point in our DFT code, with a search for lower electronic states, 5 runs (99 to 109 atoms): 36 to 96 s each on 16 vCPUs (AMD EPYC, AMD EPYC 9755, Intel Xeon).", "HSE06-D3(BJ) single point in our DFT code, with a search for lower electronic states (99 atoms): 18 s on one H200.", "ωB97M-V single point in our DFT code, with a search for lower electronic states (99 atoms): 24 s on one H200.", "HSE06-D3(BJ) single point in our DFT code, with a search for lower electronic states, 2 runs (105 to 109 atoms): 15 to 16 s each on one H100.", "ωB97M-V single point in our DFT code, with a search for lower electronic states, 2 runs (105 to 109 atoms): 25 to 29 s each on one H100.", "search for a molecule's low forms with the learned potential OrbMol-v2, 3 runs (2 to 8 atoms): 9 to 23 s each on 8 vCPUs (AMD EPYC).", "r²SCAN+rVV10 relaxation of a molecule in our DFT code, with the learned potential OrbMol-v2 choosing the steps, 3 runs (2 to 8 atoms): 13 to 23 s each on 16 vCPUs (AMD EPYC, Intel Xeon).", "r²SCAN+rVV10 single point of a molecule in our DFT code, with a search for lower electronic states, 3 runs (2 to 8 atoms): 36 to 38 s each on 8 vCPUs (AMD EPYC).", "rev-vdW-DF2 single point of a molecule in our DFT code, with a search for lower electronic states, 3 runs (2 to 8 atoms): 21 to 26 s each on 8 vCPUs (AMD EPYC).", "RPBE single point of a molecule in our DFT code, with a search for lower electronic states, 3 runs (2 to 8 atoms): 9 to 18 s each on 8 vCPUs (AMD EPYC, Intel Xeon).", "HSE06-D3(BJ) single point of a molecule in our DFT code, with a search for lower electronic states, 3 runs (2 to 8 atoms): 17 to 42 s each on 8 vCPUs (AMD EPYC, Intel Xeon).", "ωB97M-V single point of a molecule in our DFT code, with a search for lower electronic states, 3 runs (2 to 8 atoms): 60 to 158 s each on 8 vCPUs (AMD EPYC, Intel Xeon).", "HSE06-D3(BJ) single point in our DFT code, with a search for lower electronic states, 2 runs (101 atoms): 112 to 121 s each on 16 vCPUs (AMD EPYC).", "ωB97M-V single point in our DFT code, with a search for lower electronic states, 2 runs (101 atoms): 477 to 789 s each on 16 vCPUs (AMD EPYC, Intel Xeon)."]}